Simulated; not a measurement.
{"title": "On α-AlF₃(01-12) at its fivefold site, one Al atom takes 3 hfac in exchange for the surface's halide", "sort": "ligand exchange", "process": "A model of a step in thermal atomic layer etching. Materials and reagents are varied systematically, so this pair needn't be a known or workable etch.", "surface": "α-AlF₃(01-12) at its fivefold site. The reacting atom is one of the top Al atoms, chosen for its low coordination. It starts with 5 F as neighbours, of which no F is terminal.", "notation": "Each energy is that of its equation's right side less the left, so it's negative where energy is released. What isn't in square brackets is a gas. hfac is hexafluoroacetylacetonate.", "series": [{"series": "On fluorides and fluorinated surfaces, a metal atom takes 3 hfac in exchange for the surface's halide", "what_changes": "the surface", "here": "α-AlF₃(01-12) at its fivefold site"}, {"series": "On surfaces of AlF₃, a metal atom takes 3 hfac in exchange for the surface's halide", "what_changes": "the face or the site", "here": "α-AlF₃(01-12) at its fivefold site"}, {"series": "On the fivefold site of the (01-12) face of a trifluoride of corner-sharing octahedra, a metal atom takes 3 hfac in exchange for the surface's halide", "what_changes": "the compound", "here": "AlF₃"}, {"series": "On α-AlF₃(01-12) at its fivefold site, one Al atom takes 3 of an anionic ligand in exchange for the surface's halide", "what_changes": "the ligand", "here": "hfac"}, {"series": "On α-AlF₃(01-12) at its fivefold site, one Al atom takes one hfac after another", "what_changes": "their number", "here": 3}, {"series": "On fluorides and fluorinated surfaces, a metal atom takes as many hfac as its valence", "what_changes": "the surface", "here": "α-AlF₃(01-12) at its fivefold site"}], "method": {"slab": "The slab was cut from the crystal, at r²SCAN+rVV10's lattice, as a stoichiometric and nonpolar one whose ending the learned potential PET-MAD chose. Both its sides were relaxed in r²SCAN+rVV10 before its lowest atoms were held. For this record DFT relaxed all but the 56 held atoms of the slab's 192 (Al₄₈F₁₄₄), in a periodic cell of 13.87 by 13.87 Å at 88° (1.92 nm²) that is 30 Å high.", "dft": "Plane-wave PAW DFT in our DFT code, with a cutoff of 570 eV (around which the plane waves fade out), the Γ point alone, Gaussian smearing of 0.02 eV and a dipole correction. Each gas is one molecule in a box, at the same cutoff. Structures were converged on r²SCAN+rVV10's own forces, to 0.03 eV/Å unless a doubt says otherwise, by our optimiser, in which a learned potential only chooses the next point. Each energy is then a single point with a search for lower electronic states, magnetic ones included. The values in HSE06-D3(BJ), rev-vdW-DF2, RPBE and ωB97M-V are such single points on r²SCAN+rVV10's structures, and not those methods' own minima or saddles. RPBE has no dispersion term, so can put a state that dispersion binds, as it does a large adsorbed molecule, far too high.", "search": "Each changed surface was searched with the potential PET-MAD-S 1.6, learned from r²SCAN without spin, with D3(BJ) added, in 480 to 576 relaxations from random starts, short hot dynamics, ligands placed anew and hops of anions. Only forms in which every ligand is whole and bonded to the reacting atom, and no other metal atom has moved by over 1.6 Å, were counted. Those counts include a deeper search, from new starts and with more moves of anions, for the surface with 2 hfac on its Al atom and 2 F fewer, the surface with 3 hfac on its Al atom and 3 F fewer and the surface without its Al atom and 3 F. The vacancy was also searched without the limit on moves. More starts were then made from these states' forms and their relatives' (with other ligands, or more or fewer, on this slab or a like one), and most were first relaxed and ranked with a second learned potential. Such a start led DFT to the given form of [the surface without its Al atom and 3 F, with its other metal atoms free to change sites]. This record's counts and times leave out that ranking, and the starts that weren't kept. Molecules' shapes and spins were searched with the learned potential OrbMol-v2. DFT relaxed the lowest one or few of each, and its own lowest is given. A lower form may exist.", "crystal": "The bulk crystal is AlF₃ in the space group R-3c, relaxed in r²SCAN+rVV10, with a 5×5×5 mesh of k-points."}, "known_errors": ["This sort missed our check against the temperatures at which chlorosilanes and TiCl₄ begin to etch fluoride powders, which tests only an order. Over 17 cases, the energy of an atom's whole removal from one flat face in r²SCAN+rVV10 put 28 of 38 like pairs (74%) in the measured order, where the mark was 75% and chance gives 50%. Those cases rest on seven slabs, and no other ligand or sort of surface was tested.", "A search with twice the effort and another seed led DFT to a form of one of the changed surfaces over 0.1 eV lower in 11 of 46 repeated cases (by up to 1.33 eV). Those repeats were made without any deeper search. On halides, slabs with 1.5 to 2.1 times the atoms changed 12 cases' energies by 0.076 eV on average (2.1% of their mean size), and by at most 0.22. VASP, on the same structures and where it found the same total moments, changed 26 cases' energies by 0.035 eV on average (1.3% of their mean size), and by at most 0.18. A finer k-mesh changed 24 cases' energies by 0.007 eV on average (0.2% of their mean size), and by at most 0.08.", "With two or more ligands on the atom, one search alone can miss a far lower form. ", "Molecules and crystals passed our check of the changes between like cases, against measured or tabulated enthalpies, which include the vibrations that these energies lack. r²SCAN+rVV10's mean errors, with their shares of the enthalpies' mean size, were 0.17 eV (5%) for 19 sublimations of halides, 0.10 eV (9%) for 13 gaseous dimers and adducts, 0.31 eV (33%) for 9 gas reactions that each exchange two to four F for Cl (half of it from InF₃ alone) and 0.33 eV (35%) for 4 reactions that form gaseous acetylacetonates. In the first two groups its values mostly lie above the enthalpies. On r²SCAN+rVV10's structures the four shares were 4, 8, 50 and 52% in HSE06-D3(BJ); 11, 10, 39 and 46% in rev-vdW-DF2; 43, 42, 41 and 53% in RPBE; 4, 5, 35 and 24% in ωB97M-V.", "Energies are electronic ones, extrapolated to no smearing, with no zero-point, thermal or entropy terms and no spin–orbit coupling. They hold for this slab and coverage, and the slab's size wasn't varied for this case.", "These are differences between minima. No barrier was calculated, nor any decomposition of the ligands, and each gas is the one written molecule, though some would condense or form larger ones."], "values": [{"quantity": "energy to take up the last ligand from its acid", "definition": "[the surface with 2 hfac on its Al atom and 2 F fewer] + Hhfac → [the surface with 3 hfac on its Al atom and 3 F fewer] + HF", "eV": {"r²SCAN+rVV10": 0.99, "HSE06-D3(BJ)": 1.04, "rev-vdW-DF2": 0.92, "RPBE": 1.24, "ωB97M-V": 0.97}, "agreement": "The 4 methods with dispersion agree on the sign, and span 0.12 eV, or 12% of r²SCAN+rVV10's value. RPBE, without dispersion, has the same sign as r²SCAN+rVV10."}, {"quantity": "energy for the atom to leave with its ligands", "definition": "[the surface with 3 hfac on its Al atom and 3 F fewer] → [the surface without its Al atom and 3 F] + Al(hfac)₃", "eV": {"r²SCAN+rVV10": 3.52, "HSE06-D3(BJ)": 2.35, "rev-vdW-DF2": 2.26, "RPBE": -1.88, "ωB97M-V": 3.27}, "agreement": "The 4 methods with dispersion agree on the sign, and span 1.26 eV, or 36% of r²SCAN+rVV10's value. RPBE, without dispersion, has the opposite sign to r²SCAN+rVV10."}, {"quantity": "energy for the atom to leave as its plain halide", "definition": "[the starting surface] → [the surface without its Al atom and 3 F] + AlF₃", "eV": {"r²SCAN+rVV10": 5.7, "HSE06-D3(BJ)": 5.23, "rev-vdW-DF2": 4.76, "RPBE": 3.24, "ωB97M-V": 5.46}, "agreement": "The 4 methods with dispersion agree on the sign, and span 0.94 eV, or 16% of r²SCAN+rVV10's value. RPBE, without dispersion, has the same sign as r²SCAN+rVV10."}, {"quantity": "energy of the whole removal from this site", "definition": "[the starting surface] + 3 Hhfac → [the surface without its Al atom and 3 F] + Al(hfac)₃ + 3 HF", "eV": {"r²SCAN+rVV10": 4.14, "HSE06-D3(BJ)": 3.77, "rev-vdW-DF2": 3.54, "RPBE": 2.78, "ωB97M-V": 3.88}, "agreement": "The 4 methods with dispersion agree on the sign, and span 0.60 eV, or 14% of r²SCAN+rVV10's value. RPBE, without dispersion, has the same sign as r²SCAN+rVV10."}, {"quantity": "energy of the vacancy's healing", "definition": "[the surface without its Al atom and 3 F] → [the surface without its Al atom and 3 F, with its other metal atoms free to change sites]", "eV": {"r²SCAN+rVV10": -0.71, "HSE06-D3(BJ)": -0.54, "rev-vdW-DF2": -0.72, "RPBE": -0.78, "ωB97M-V": -0.74}, "agreement": "The 4 methods with dispersion agree on the sign, and span 0.20 eV, or 28% of r²SCAN+rVV10's value. RPBE, without dispersion, has the same sign as r²SCAN+rVV10."}, {"quantity": "energy of the whole removal from the bulk crystal", "definition": "[one Al atom's share of the bulk crystal] + 3 Hhfac → Al(hfac)₃ + 3 HF", "eV": {"r²SCAN+rVV10": 1.88, "HSE06-D3(BJ)": 1.67, "rev-vdW-DF2": 1.61, "RPBE": 1.35, "ωB97M-V": 1.67}, "agreement": "The 4 methods with dispersion agree on the sign, and span 0.27 eV, or 14% of r²SCAN+rVV10's value. RPBE, without dispersion, has the same sign as r²SCAN+rVV10."}], "notes": ["In the search for the surface with 2 hfac on its Al atom and 2 F fewer, the learned potential met a form 2.05 eV below its own lowest, in which a ligand was no longer bonded to the reacting atom, and which DFT didn't calculate. That form was passed over, so the state may be metastable.", "In the search for the surface with 3 hfac on its Al atom and 3 F fewer, the learned potential met a form 3.65 eV below its own lowest, in which a ligand was no longer bonded to the reacting atom, and which DFT didn't calculate. That form was passed over, so the state may be metastable.", "The energies of leaving and removal are to the vacancy at the atom's own site. Adding the energy of healing gives them once its neighbours have moved."], "states": {"about": "All of these are r²SCAN+rVV10's, unless a key names another method. An atom's number is its place in the cell, and a bonded neighbour is any atom within about 1.3 times the sum of the covalent radii. A slab's gap and edges are those of the whole thin slab at its k-points, surface states and underside included, so they aren't the material's own. Where a molecule has no bound empty level, its LUMO is a state of its box. The dipole is the whole cell's, and is positive where its positive end is on top. Numbers differ from state to state. Positions are those of the reacting atom, its ligands and their bonded neighbours, or of the atoms around a vacancy, with the vacuum along +z.", "each": [{"state": "the starting surface", "formula": "Al₄₈F₁₄₄", "bonded_neighbours_Å": {"Al16": "F102 1.73, F103 1.75, F101 1.76, F100 1.76, F104 1.76"}, "bonds_that_tie_it_to_the_surface_Å": {"Al16": [1.73, 1.75, 1.76, 1.76, 1.76]}, "bader_charges_e": {"Al16": 2.66}, "gap_eV": {"r²SCAN+rVV10": 6.76, "HSE06-D3(BJ)": 8.2}, "band_edges_from_the_vacuum_eV": {"r²SCAN+rVV10": {"highest_filled": -10.18, "lowest_empty": -3.42}, "HSE06-D3(BJ)": {"highest_filled": -11.37, "lowest_empty": -3.17}}, "dipole_e_Å": 0.0, "positions_Å": "Al16 10.92 3.88 14.53; F100 12.66 4.09 14.42; F101 10.80 5.52 15.13; F102 10.51 4.20 12.88; F103 9.29 3.56 15.10; F104 11.20 2.14 14.41"}, {"state": "the surface with 2 hfac on its Al atom and 2 F fewer", "formula": "Al₄₈C₁₀H₂O₄F₁₅₄", "other_starts_relaxed_by_dft_lie_higher_by_eV": [0.0], "bonded_neighbours_Å": {"Al16": "F100 1.76, F102 1.81, F99 1.81, F101 1.83, O205 1.85, O191 2.04"}, "bonds_that_tie_it_to_the_surface_Å": {"Al16": [1.76, 1.81, 1.81, 1.83]}, "ligands'_bonds_to_metal_atoms_Å": ["hfac: O191–Al16 2.04, O191–Al36 1.96, O203–Al31 1.83", "hfac: O205–Al16 1.85, F215–Al47 2.09, O217–Al18 1.84"], "rise_from_its_starting_place_Å": 0.3, "bader_charges_e": {"Al16": 2.66, "O191": -1.39, "O203": -1.31, "O205": -1.34, "O217": -1.32, "sum over the ligands": -1.77}, "gap_eV": {"r²SCAN+rVV10": 3.07, "HSE06-D3(BJ)": 3.93}, "dipole_e_Å": 1.25}, {"state": "the surface with 3 hfac on its Al atom and 3 F fewer", "formula": "Al₄₈C₁₅H₃O₆F₁₅₉", "other_starts_relaxed_by_dft_lie_higher_by_eV": [0.45, 0.57], "bonded_neighbours_Å": {"Al16": "F100 1.76, F175 1.85, F99 1.90, O230 1.84, O190 1.85, O216 2.11"}, "bonds_that_tie_it_to_the_surface_Å": {"Al16": [1.76, 1.85, 1.9]}, "ligands'_bonds_to_metal_atoms_Å": ["hfac: O190–Al16 1.85, O202–Al31 1.85", "hfac: O204–Al15 1.83, F207–Al29 2.05, O216–Al16 2.11", "hfac: O218–Al45 1.86, F229–Al18 2.16, O230–Al16 1.84"], "rise_from_its_starting_place_Å": 1.5, "bader_charges_e": {"Al16": 2.67, "O190": -1.32, "O202": -1.32, "O204": -1.33, "O216": -1.24, "O218": -1.31, "O230": -1.32, "sum over the ligands": -2.63}, "gap_eV": {"r²SCAN+rVV10": 2.36, "HSE06-D3(BJ)": 3.19}, "band_edges_from_the_vacuum_eV": {"r²SCAN+rVV10": {"highest_filled": -7.03, "lowest_empty": -4.68}, "HSE06-D3(BJ)": {"highest_filled": -7.53, "lowest_empty": -4.34}}, "dipole_e_Å": 2.0, "positions_Å": "Al15 11.08 7.40 14.71; Al16 10.98 4.27 16.03; Al18 10.91 0.33 14.68; Al29 11.25 10.80 14.56; Al31 7.65 7.31 14.75; Al45 14.36 3.83 14.97; F99 12.59 4.14 15.04; F100 10.71 5.73 15.09; F175 9.46 3.57 15.25; O190 9.79 4.86 17.32; C191 8.98 4.87 18.27; C192 8.99 3.61 19.15; F193 8.09 3.65 20.14; F194 10.21 3.45 19.70; F195 8.74 2.54 18.39; C196 8.13 5.92 18.61; C197 7.77 6.93 17.72; C198 6.89 8.06 18.30; F199 6.04 7.61 19.22; F200 6.20 8.70 17.37; F201 7.71 8.95 18.90; O202 8.13 7.02 16.52; H203 7.62 5.89 19.56; O204 10.84 8.00 16.42; C205 11.48 8.38 17.45; C206 11.31 9.87 17.71; F207 11.77 10.54 16.54; F208 10.05 10.23 17.86; F209 12.04 10.37 18.68; C210 12.21 7.64 18.34; C211 12.35 6.23 18.25; C212 12.75 5.59 19.61; F213 11.79 5.82 20.51; F214 13.89 6.12 20.07; F215 12.90 4.27 19.50; O216 12.16 5.50 17.28; H217 12.59 8.13 19.22; O218 14.49 3.88 16.83; C219 14.57 2.96 17.69; C220 15.86 3.00 18.54; F221 16.10 1.83 19.14; F222 15.72 3.94 19.48; F223 16.91 3.33 17.78; C224 13.63 1.95 17.94; C225 12.30 1.95 17.54; C226 11.51 0.66 17.85; F227 10.79 0.75 18.95; F228 12.25 -0.43 17.89; F229 10.58 0.48 16.81; O230 11.59 2.84 17.03; H231 13.96 1.12 18.55"}, {"state": "Hhfac", "formula": "C₅H₂O₂F₆", "bonded_neighbours_Å": {"H1": "O14 1.01"}, "bader_charges_e": {"H1": 0.65, "O14": -1.16}}, {"state": "HF", "formula": "HF", "bonded_neighbours_Å": {"H1": "F2 0.92"}, "bader_charges_e": {"H1": 0.72, "F2": -0.72}}, {"state": "the surface without its Al atom and 3 F", "formula": "Al₄₇F₁₄₁", "other_starts_relaxed_by_dft_lie_higher_by_eV": [0.11, 0.18, 0.31], "bonded_neighbours_Å": {"F100": "Al14 1.70", "F101": "Al17 1.64", "Al35": "F176 1.64, F146 1.74, F91 1.78, F103 1.85, F141 1.87", "Al15": "F174 1.64, F98 1.77, F97 1.80, F99 1.82, F137 1.84", "Al17": "F101 1.64, F60 1.76, F114 1.81, F64 1.83, F102 1.83", "Al44": "F179 1.64, F171 1.72, F166 1.77, F167 1.85, F172 1.88", "F99": "Al43 1.78, Al15 1.82", "Al43": "F170 1.73, F168 1.75, F172 1.76, F169 1.77, F99 1.78"}, "gap_eV": {"r²SCAN+rVV10": 6.02, "HSE06-D3(BJ)": 7.42}, "dipole_e_Å": 0.46, "positions_Å": "Al15 11.12 7.30 14.75; Al17 10.87 0.34 14.80; Al35 7.53 3.87 14.70; Al43 14.56 7.33 14.50; Al44 14.53 3.80 14.86; F99 12.89 7.02 15.03; F100 10.51 4.28 12.85; F101 11.01 1.89 15.33"}, {"state": "Al(hfac)₃", "formula": "AlC₁₅H₃O₆F₁₈", "bonded_neighbours_Å": {"Al1": "O16 1.88, O28 1.88, O14 1.88, O42 1.88, O2 1.88, O30 1.88"}, "bader_charges_e": {"Al1": 2.62, "O2": -1.29, "O14": -1.29, "O16": -1.29, "O28": -1.29, "O30": -1.29, "O42": -1.29}, "homo_lumo_gap_eV": {"r²SCAN+rVV10": 3.22, "HSE06-D3(BJ)": 4.06}, "positions_Å": "Al1 10.57 10.66 10.75; O2 9.05 9.56 10.57; C3 8.79 8.75 9.65; C4 7.54 7.91 9.91; F5 7.70 7.19 11.03; F6 6.48 8.70 10.07; F7 7.28 7.05 8.91; C8 9.52 8.56 8.48; C9 10.66 9.33 8.25; C10 11.44 9.17 6.94; F11 11.50 10.34 6.30; F12 12.69 8.77 7.20; F13 10.88 8.27 6.12; O14 11.14 10.20 9.03; H15 9.20 7.84 7.75; O16 9.60 12.11 10.07; C17 9.97 13.31 9.95; C18 8.89 14.23 9.38; F19 8.50 13.79 8.17; F20 7.82 14.23 10.18; F21 9.31 15.49 9.25; C22 11.22 13.82 10.28; C23 12.20 12.97 10.76; C24 13.59 13.53 11.11; F25 13.89 13.26 12.38; F26 14.52 12.95 10.33; F27 13.67 14.85 10.93; O28 12.09 11.73 10.96; H29 11.43 14.87 10.14; O30 11.52 9.18 11.43; C31 11.49 8.72 12.61; C32 12.27 7.41 12.77; F33 12.21 6.93 14.01; F34 13.56 7.60 12.45; F35 11.77 6.48 11.94; C36 10.84 9.28 13.70; C37 10.14 10.47 13.55; C38 9.48 11.13 14.76; F39 9.65 10.42 15.88; F40 8.16 11.26 14.55; F41 9.99 12.35 14.96; O42 10.00 11.13 12.48; H43 10.89 8.80 14.67"}, {"state": "AlF₃", "formula": "AlF₃", "bonded_neighbours_Å": {"Al1": "F4 1.63, F3 1.63, F2 1.63"}, "bader_charges_e": {"Al1": 2.6, "F4": -0.87}}, {"state": "the surface without its Al atom and 3 F, with its other metal atoms free to change sites", "formula": "Al₄₇F₁₄₁", "other_starts_relaxed_by_dft_lie_higher_by_eV": [0.34, 0.46, 0.76, 0.89], "bonded_neighbours_Å": {"Al44": "F101 1.77, F100 1.78, F99 1.81, F91 1.90, F102 1.93, F142 1.97", "F102": "Al17 1.89, Al44 1.93", "F99": "Al44 1.81, Al15 1.90", "F100": "Al44 1.78, Al14 1.80", "F101": "Al44 1.77, Al35 1.84", "Al35": "F177 1.63, F175 1.81, F104 1.82, F178 1.83, F101 1.84", "Al16": "F136 1.76, F149 1.78, F105 1.80, F178 1.82, F104 1.82, F103 1.83", "Al33": "F171 1.63, F148 1.77, F147 1.80, F172 1.81, F166 1.89"}, "gap_eV": {"r²SCAN+rVV10": 6.68, "HSE06-D3(BJ)": 8.1}, "dipole_e_Å": 0.27}]}, "run_times": ["r²SCAN+rVV10 relaxation in our DFT code, with the learned potential PET-MAD choosing the steps, 15 runs (188 to 231 atoms): 57 to 247 s each on 16 vCPUs (AMD EPYC, AMD EPYC 9755, Intel Xeon 6975P-C).", "r²SCAN+rVV10 single point in our DFT code, with a search for lower electronic states, 15 runs (188 to 231 atoms): 75 to 232 s each on 16 vCPUs (AMD EPYC, AMD EPYC 9755, Intel Xeon 6975P-C).", "search for low forms with the learned potential PET-MAD and D3(BJ), 7 runs (188 to 231 atoms): 2,826 to 8,353 s each on 16 vCPUs (AMD EPYC, Intel Xeon).", "search for low forms with the learned potential PET-MAD and D3(BJ), 3 runs (188 to 192 atoms): 2,976 to 3,801 s each on 32 vCPUs (AMD EPYC).", "rev-vdW-DF2 single point in our DFT code, with a search for lower electronic states, 5 runs (188 to 231 atoms): 57 to 162 s each on 16 vCPUs (AMD EPYC, AMD EPYC 9755).", "RPBE single point in our DFT code, with a search for lower electronic states, 5 runs (188 to 231 atoms): 40 to 109 s each on 16 vCPUs (AMD EPYC, AMD EPYC 9755).", "HSE06-D3(BJ) single point in our DFT code, with a search for lower electronic states, 4 runs (188 to 231 atoms): 16 to 29 s each on one H200.", "ωB97M-V single point in our DFT code, with a search for lower electronic states, 4 runs (188 to 231 atoms): 45 to 60 s each on one H200.", "search for a molecule's low forms with the learned potential OrbMol-v2, 4 runs (2 to 43 atoms): 16 to 205 s each on 8 vCPUs (AMD EPYC, Intel Xeon).", "r²SCAN+rVV10 relaxation of a molecule in our DFT code, with the learned potential OrbMol-v2 choosing the steps, 4 runs (2 to 43 atoms): 12 to 61 s each on 16 vCPUs (AMD EPYC).", "r²SCAN+rVV10 single point of a molecule in our DFT code, with a search for lower electronic states, 2 runs (15 to 43 atoms): 29 to 72 s each on 16 vCPUs (AMD EPYC).", "rev-vdW-DF2 single point of a molecule in our DFT code, with a search for lower electronic states, 2 runs (15 to 43 atoms): 20 to 44 s each on 16 vCPUs (AMD EPYC).", "RPBE single point of a molecule in our DFT code, with a search for lower electronic states, 2 runs (15 to 43 atoms): 13 to 28 s each on 16 vCPUs (AMD EPYC).", "HSE06-D3(BJ) single point of a molecule in our DFT code, with a search for lower electronic states, 2 runs (15 to 43 atoms): 19 to 20 s each on one H200.", "ωB97M-V single point of a molecule in our DFT code, with a search for lower electronic states, 2 runs (15 to 43 atoms): 22 to 32 s each on one H200.", "r²SCAN+rVV10 single point of a molecule in our DFT code, with a search for lower electronic states, 2 runs (2 to 4 atoms): 29 to 32 s each on 8 vCPUs (AMD EPYC).", "rev-vdW-DF2 single point of a molecule in our DFT code, with a search for lower electronic states, 2 runs (2 to 4 atoms): 18 s each on 8 vCPUs (AMD EPYC).", "RPBE single point of a molecule in our DFT code, with a search for lower electronic states, 2 runs (2 to 4 atoms): 9 to 10 s each on 8 vCPUs (AMD EPYC).", "HSE06-D3(BJ) single point of a molecule in our DFT code, with a search for lower electronic states, 2 runs (2 to 4 atoms): 19 to 20 s each on 8 vCPUs (AMD EPYC).", "ωB97M-V single point of a molecule in our DFT code, with a search for lower electronic states, 2 runs (2 to 4 atoms): 63 to 66 s each on 8 vCPUs (AMD EPYC).", "HSE06-D3(BJ) single point in our DFT code, with a search for lower electronic states (188 atoms): 29 s on one H100.", "ωB97M-V single point in our DFT code, with a search for lower electronic states (188 atoms): 46 s on one H100.", "r²SCAN+rVV10 single point of the bulk crystal in our DFT code, with a search for lower electronic states (8 atoms): 4 s on 16 vCPUs (AMD EPYC).", "rev-vdW-DF2 single point of the bulk crystal in our DFT code, with a search for lower electronic states (8 atoms): 4 s on 16 vCPUs (AMD EPYC).", "RPBE single point of the bulk crystal in our DFT code, with a search for lower electronic states (8 atoms): 3 s on 16 vCPUs (AMD EPYC).", "HSE06-D3(BJ) single point of the bulk crystal in our DFT code, with a search for lower electronic states (8 atoms): 42 s on 16 vCPUs (AMD EPYC).", "ωB97M-V single point of the bulk crystal in our DFT code, with a search for lower electronic states (8 atoms): 23 s on one H200."]}